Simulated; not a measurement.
{"series": "recombinative desorption, as the face changes (reaction: H* + H* → H₂(g); crystal: Si; cover of the other sites: H; site's atoms: Ge and Ge)", "what_changes": "the face", "about": "These values are gathered from the members' own records, and the series may have further members that aren't given here. A pair of members is compared in the methods that have both. The methods disagree on it if two put it in opposite orders, each by more than any stated margin, and it's otherwise too close to tell if one is within that margin. Signs are counted likewise. A percentage is null where the mean size is within the margin. Agreement between methods doesn't show that they're right.", "quantities": [{"quantity": "the barrier from the lowest earlier minimum on the surface to the saddle, in eV", "methods_and_checks": [{"for": ["(001)-2×1 with rebonded SB steps, at two neighbouring rebonded atoms at a step's foot (Ge–H and Ge–H)", "(111), at two neighbouring top atoms (Ge–H and Ge–H)"], "about": "Plane-wave PAW DFT on slabs in the DFT code, with no zero-point terms. A learned potential proposed the structures, r²SCAN+rVV10 converged them, and any other method is a single point on those. This sort of step missed our check against measurements. Against 6 measured barriers to the desorption of H₂ from Si, Ge and diamond, and of HCl and HBr from Ge, with zero-point terms added and the lowest of our mechanisms for each, r²SCAN+rVV10 was off by 0.33 eV on average (15% of their mean size), and too high in 4. On the same structures the error was 0.34 eV (15%) in HSE06-D3(BJ), 0.43 eV (19%) in rev-vdW-DF2, 0.49 eV (21%) in RPBE. Of 8 differences over 0.3 eV between those cases, r²SCAN+rVV10 had the right sign in 8, and was off by 0.63 eV (39%) on average. Most of the references rest on desorption peaks with an assumed prefactor, and are uncertain by about 15%. The largest misses, on diamond, are each for one mechanism. RPBE has no dispersion term, so can put a state that dispersion binds, as it does a large adsorbed molecule, far too high. The methods' agreement is therefore also counted without it."}, {"for": ["(001)-2×1 with unrebonded SB steps, at two neighbouring atoms of a step's edge (Ge–H and Ge–H)", "(001)-2×1, at the two atoms of one dimer (Ge–H and Ge–H)", "(110), at two bonded surface atoms (Ge–H and Ge–H)"], "about": "Plane-wave PAW DFT on slabs in the DFT code, with no zero-point terms. A learned potential proposed the structures, r²SCAN+rVV10 converged them, and any other method is a single point on those. This sort of step missed our check against measurements. Against 6 measured barriers to the desorption of H₂ from Si, Ge and diamond, and of HCl and HBr from Ge, with zero-point terms added and the lowest of our mechanisms for each, r²SCAN+rVV10 was off by 0.33 eV on average (15% of their mean size), and too high in 4. On the same structures the error was 0.34 eV (15%) in HSE06-D3(BJ), 0.43 eV (19%) in rev-vdW-DF2, 0.49 eV (21%) in RPBE. Of 8 differences over 0.3 eV between those cases, r²SCAN+rVV10 had the right sign in 8, and was off by 0.63 eV (39%) on average. Most of the references rest on desorption peaks with an assumed prefactor, and are uncertain by about 15%. The largest misses, on diamond, are each for one mechanism. RPBE has no dispersion term, so can put a state that dispersion binds, as it does a large adsorbed molecule, far too high. The methods' agreement is therefore also counted without it. A value “on a cluster” is a hybrid's on the slab, corrected to the named method on a cluster that is cut from it, and so isn't independent of that hybrid's."}], "members": [{"member": "(001)-2×1 with rebonded SB steps, at two neighbouring rebonded atoms at a step's foot (Ge–H and Ge–H)", "r²SCAN+rVV10": 1.66, "HSE06-D3(BJ)": 1.68, "rev-vdW-DF2": 1.32, "RPBE": 1.36}, {"member": "(001)-2×1 with unrebonded SB steps, at two neighbouring atoms of a step's edge (Ge–H and Ge–H)", "note": "Its own record lists a doubt.", "r²SCAN+rVV10": 1.9, "HSE06-D3(BJ)": 1.92, "rev-vdW-DF2": 1.58, "RPBE": 1.65, "ωB97M-V on a cluster": 2.25}, {"member": "(001)-2×1, at the two atoms of one dimer (Ge–H and Ge–H)", "r²SCAN+rVV10": 2.28, "CCSD(T) on a cluster": 2.55, "HSE06-D3(BJ)": 2.3, "rev-vdW-DF2": 2.04, "RPBE": 2.08, "ωB97M-V": 2.6}, {"member": "(110), at two bonded surface atoms (Ge–H and Ge–H)", "note": "Its own record lists a doubt.", "r²SCAN+rVV10": 2.49, "CCSD(T) on a cluster": 2.7, "HSE06-D3(BJ)": 2.51, "rev-vdW-DF2": 2.25, "RPBE": 2.28, "ωB97M-V on a cluster": 2.69}, {"member": "(111), at two neighbouring top atoms (Ge–H and Ge–H)", "r²SCAN+rVV10": 1.86, "HSE06-D3(BJ)": 1.9, "rev-vdW-DF2": 1.57, "RPBE": 1.64}], "agreement": {"margin": 0.03, "all methods but RPBE and ωB97M-V on a cluster and CCSD(T) on a cluster": {"on_each_member's_sign": {"agree": 5, "disagree": 0}, "on_each_pair's_order": {"agree": 9, "disagree": 0, "too_close_to_tell": 1}}, "all methods": {"on_each_member's_sign": {"agree": 5, "disagree": 0}, "on_each_pair's_order": {"agree": 9, "disagree": 0, "too_close_to_tell": 1}}, "HSE06-D3(BJ) against r²SCAN+rVV10": {"on_each_member's_sign": {"agree": 5, "disagree": 0}, "on_each_pair's_order": {"agree": 9, "disagree": 0, "too_close_to_tell": 1}, "mean_difference": 0.024, "mean_absolute_difference_as_percent_of_the_mean_size": 1.2, "mean_absolute_difference_in_changes_between_members_as_percent_of_their_mean_size": 1.9}, "rev-vdW-DF2 against r²SCAN+rVV10": {"on_each_member's_sign": {"agree": 5, "disagree": 0}, "on_each_pair's_order": {"agree": 9, "disagree": 0, "too_close_to_tell": 1}, "mean_difference": -0.286, "mean_absolute_difference_as_percent_of_the_mean_size": 14.0, "mean_absolute_difference_in_changes_between_members_as_percent_of_their_mean_size": 13.5}, "RPBE against r²SCAN+rVV10": {"on_each_member's_sign": {"agree": 5, "disagree": 0}, "on_each_pair's_order": {"agree": 9, "disagree": 0, "too_close_to_tell": 1}, "mean_difference": -0.236, "mean_absolute_difference_as_percent_of_the_mean_size": 11.6, "mean_absolute_difference_in_changes_between_members_as_percent_of_their_mean_size": 11.5}, "ωB97M-V on a cluster against r²SCAN+rVV10": {"on_each_member's_sign": {"agree": 2, "disagree": 0}, "on_each_pair's_order": {"agree": 1, "disagree": 0}, "mean_difference": 0.275, "mean_absolute_difference_as_percent_of_the_mean_size": 12.5, "mean_absolute_difference_in_changes_between_members_as_percent_of_their_mean_size": 25.4}, "CCSD(T) on a cluster against r²SCAN+rVV10": {"on_each_member's_sign": {"agree": 2, "disagree": 0}, "on_each_pair's_order": {"agree": 1, "disagree": 0}, "mean_difference": 0.24, "mean_absolute_difference_as_percent_of_the_mean_size": 10.1, "mean_absolute_difference_in_changes_between_members_as_percent_of_their_mean_size": 28.6}}}, {"quantity": "the largest rise on the whole way from the reactants to the products, any desorption included, in eV", "methods_and_checks": [{"for": ["(001)-2×1 with rebonded SB steps, at two neighbouring rebonded atoms at a step's foot (Ge–H and Ge–H)", "(111), at two neighbouring top atoms (Ge–H and Ge–H)"], "about": "Plane-wave PAW DFT on slabs in the DFT code, with no zero-point terms. A learned potential proposed the structures, r²SCAN+rVV10 converged them, and any other method is a single point on those. This sort of step missed our check against measurements. Against 6 measured barriers to the desorption of H₂ from Si, Ge and diamond, and of HCl and HBr from Ge, with zero-point terms added and the lowest of our mechanisms for each, r²SCAN+rVV10 was off by 0.33 eV on average (15% of their mean size), and too high in 4. On the same structures the error was 0.34 eV (15%) in HSE06-D3(BJ), 0.43 eV (19%) in rev-vdW-DF2, 0.49 eV (21%) in RPBE. Of 8 differences over 0.3 eV between those cases, r²SCAN+rVV10 had the right sign in 8, and was off by 0.63 eV (39%) on average. Most of the references rest on desorption peaks with an assumed prefactor, and are uncertain by about 15%. The largest misses, on diamond, are each for one mechanism. RPBE has no dispersion term, so can put a state that dispersion binds, as it does a large adsorbed molecule, far too high. The methods' agreement is therefore also counted without it."}, {"for": ["(001)-2×1 with unrebonded SB steps, at two neighbouring atoms of a step's edge (Ge–H and Ge–H)", "(001)-2×1, at the two atoms of one dimer (Ge–H and Ge–H)", "(110), at two bonded surface atoms (Ge–H and Ge–H)"], "about": "Plane-wave PAW DFT on slabs in the DFT code, with no zero-point terms. A learned potential proposed the structures, r²SCAN+rVV10 converged them, and any other method is a single point on those. This sort of step missed our check against measurements. Against 6 measured barriers to the desorption of H₂ from Si, Ge and diamond, and of HCl and HBr from Ge, with zero-point terms added and the lowest of our mechanisms for each, r²SCAN+rVV10 was off by 0.33 eV on average (15% of their mean size), and too high in 4. On the same structures the error was 0.34 eV (15%) in HSE06-D3(BJ), 0.43 eV (19%) in rev-vdW-DF2, 0.49 eV (21%) in RPBE. Of 8 differences over 0.3 eV between those cases, r²SCAN+rVV10 had the right sign in 8, and was off by 0.63 eV (39%) on average. Most of the references rest on desorption peaks with an assumed prefactor, and are uncertain by about 15%. The largest misses, on diamond, are each for one mechanism. RPBE has no dispersion term, so can put a state that dispersion binds, as it does a large adsorbed molecule, far too high. The methods' agreement is therefore also counted without it. A value “on a cluster” is a hybrid's on the slab, corrected to the named method on a cluster that is cut from it, and so isn't independent of that hybrid's."}], "members": [{"member": "(001)-2×1 with rebonded SB steps, at two neighbouring rebonded atoms at a step's foot (Ge–H and Ge–H)", "r²SCAN+rVV10": 1.69, "HSE06-D3(BJ)": 1.74, "rev-vdW-DF2": 1.5, "RPBE": 1.37}, {"member": "(001)-2×1 with unrebonded SB steps, at two neighbouring atoms of a step's edge (Ge–H and Ge–H)", "note": "Its own record lists a doubt.", "r²SCAN+rVV10": 1.9, "HSE06-D3(BJ)": 1.92, "rev-vdW-DF2": 1.63, "RPBE": 1.65, "ωB97M-V on a cluster": 2.25}, {"member": "(001)-2×1, at the two atoms of one dimer (Ge–H and Ge–H)", "r²SCAN+rVV10": 2.28, "CCSD(T) on a cluster": 2.55, "HSE06-D3(BJ)": 2.3, "rev-vdW-DF2": 2.04, "RPBE": 2.08, "ωB97M-V": 2.6}, {"member": "(110), at two bonded surface atoms (Ge–H and Ge–H)", "note": "Its own record lists a doubt.", "r²SCAN+rVV10": 2.49, "CCSD(T) on a cluster": 2.7, "HSE06-D3(BJ)": 2.51, "rev-vdW-DF2": 2.25, "RPBE": 2.28, "ωB97M-V on a cluster": 2.69}, {"member": "(111), at two neighbouring top atoms (Ge–H and Ge–H)", "r²SCAN+rVV10": 1.86, "HSE06-D3(BJ)": 1.9, "rev-vdW-DF2": 1.66, "RPBE": 1.64}], "agreement": {"margin": 0.03, "all methods but RPBE and ωB97M-V on a cluster and CCSD(T) on a cluster": {"on_each_member's_sign": {"agree": 5, "disagree": 0}, "on_each_pair's_order": {"agree": 9, "disagree": 0, "too_close_to_tell": 1}}, "all methods": {"on_each_member's_sign": {"agree": 5, "disagree": 0}, "on_each_pair's_order": {"agree": 9, "disagree": 0, "too_close_to_tell": 1}}, "HSE06-D3(BJ) against r²SCAN+rVV10": {"on_each_member's_sign": {"agree": 5, "disagree": 0}, "on_each_pair's_order": {"agree": 9, "disagree": 0, "too_close_to_tell": 1}, "mean_difference": 0.03, "mean_absolute_difference_as_percent_of_the_mean_size": 1.5, "mean_absolute_difference_in_changes_between_members_as_percent_of_their_mean_size": 4.0}, "rev-vdW-DF2 against r²SCAN+rVV10": {"on_each_member's_sign": {"agree": 5, "disagree": 0}, "on_each_pair's_order": {"agree": 9, "disagree": 0, "too_close_to_tell": 1}, "mean_difference": -0.228, "mean_absolute_difference_as_percent_of_the_mean_size": 11.2, "mean_absolute_difference_in_changes_between_members_as_percent_of_their_mean_size": 9.9}, "RPBE against r²SCAN+rVV10": {"on_each_member's_sign": {"agree": 5, "disagree": 0}, "on_each_pair's_order": {"agree": 9, "disagree": 0, "too_close_to_tell": 1}, "mean_difference": -0.24, "mean_absolute_difference_as_percent_of_the_mean_size": 11.7, "mean_absolute_difference_in_changes_between_members_as_percent_of_their_mean_size": 13.9}, "ωB97M-V on a cluster against r²SCAN+rVV10": {"on_each_member's_sign": {"agree": 2, "disagree": 0}, "on_each_pair's_order": {"agree": 1, "disagree": 0}, "mean_difference": 0.275, "mean_absolute_difference_as_percent_of_the_mean_size": 12.5, "mean_absolute_difference_in_changes_between_members_as_percent_of_their_mean_size": 25.4}, "CCSD(T) on a cluster against r²SCAN+rVV10": {"on_each_member's_sign": {"agree": 2, "disagree": 0}, "on_each_pair's_order": {"agree": 1, "disagree": 0}, "mean_difference": 0.24, "mean_absolute_difference_as_percent_of_the_mean_size": 10.1, "mean_absolute_difference_in_changes_between_members_as_percent_of_their_mean_size": 28.6}}}, {"quantity": "the reaction energy, in eV", "methods_and_checks": [{"for": ["(001)-2×1 with rebonded SB steps, at two neighbouring rebonded atoms at a step's foot (Ge–H and Ge–H)", "(111), at two neighbouring top atoms (Ge–H and Ge–H)"], "about": "Plane-wave PAW DFT on slabs in the DFT code, with no zero-point terms. A learned potential proposed the structures, r²SCAN+rVV10 converged them, and any other method is a single point on those. This sort of step missed our check against measurements. Against 6 measured barriers to the desorption of H₂ from Si, Ge and diamond, and of HCl and HBr from Ge, with zero-point terms added and the lowest of our mechanisms for each, r²SCAN+rVV10 was off by 0.33 eV on average (15% of their mean size), and too high in 4. On the same structures the error was 0.34 eV (15%) in HSE06-D3(BJ), 0.43 eV (19%) in rev-vdW-DF2, 0.49 eV (21%) in RPBE. Of 8 differences over 0.3 eV between those cases, r²SCAN+rVV10 had the right sign in 8, and was off by 0.63 eV (39%) on average. Most of the references rest on desorption peaks with an assumed prefactor, and are uncertain by about 15%. The largest misses, on diamond, are each for one mechanism. RPBE has no dispersion term, so can put a state that dispersion binds, as it does a large adsorbed molecule, far too high. The methods' agreement is therefore also counted without it."}, {"for": ["(001)-2×1 with unrebonded SB steps, at two neighbouring atoms of a step's edge (Ge–H and Ge–H)", "(001)-2×1, at the two atoms of one dimer (Ge–H and Ge–H)", "(110), at two bonded surface atoms (Ge–H and Ge–H)"], "about": "Plane-wave PAW DFT on slabs in the DFT code, with no zero-point terms. A learned potential proposed the structures, r²SCAN+rVV10 converged them, and any other method is a single point on those. This sort of step missed our check against measurements. Against 6 measured barriers to the desorption of H₂ from Si, Ge and diamond, and of HCl and HBr from Ge, with zero-point terms added and the lowest of our mechanisms for each, r²SCAN+rVV10 was off by 0.33 eV on average (15% of their mean size), and too high in 4. On the same structures the error was 0.34 eV (15%) in HSE06-D3(BJ), 0.43 eV (19%) in rev-vdW-DF2, 0.49 eV (21%) in RPBE. Of 8 differences over 0.3 eV between those cases, r²SCAN+rVV10 had the right sign in 8, and was off by 0.63 eV (39%) on average. Most of the references rest on desorption peaks with an assumed prefactor, and are uncertain by about 15%. The largest misses, on diamond, are each for one mechanism. RPBE has no dispersion term, so can put a state that dispersion binds, as it does a large adsorbed molecule, far too high. The methods' agreement is therefore also counted without it. A value “on a cluster” is a hybrid's on the slab, corrected to the named method on a cluster that is cut from it, and so isn't independent of that hybrid's."}], "members": [{"member": "(001)-2×1 with rebonded SB steps, at two neighbouring rebonded atoms at a step's foot (Ge–H and Ge–H)", "r²SCAN+rVV10": 1.69, "HSE06-D3(BJ)": 1.74, "rev-vdW-DF2": 1.5, "RPBE": 1.35}, {"member": "(001)-2×1 with unrebonded SB steps, at two neighbouring atoms of a step's edge (Ge–H and Ge–H)", "note": "Its own record lists a doubt.", "r²SCAN+rVV10": 1.74, "HSE06-D3(BJ)": 1.8, "rev-vdW-DF2": 1.63, "RPBE": 1.41}, {"member": "(001)-2×1, at the two atoms of one dimer (Ge–H and Ge–H)", "r²SCAN+rVV10": 1.54, "CCSD(T) on a cluster": 1.6, "HSE06-D3(BJ)": 1.54, "rev-vdW-DF2": 1.17, "RPBE": 1.03, "ωB97M-V": 1.69}, {"member": "(110), at two bonded surface atoms (Ge–H and Ge–H)", "note": "Its own record lists a doubt.", "r²SCAN+rVV10": 1.53, "CCSD(T) on a cluster": 1.59, "HSE06-D3(BJ)": 1.54, "rev-vdW-DF2": 1.16, "RPBE": 1.01, "ωB97M-V on a cluster": 1.61}, {"member": "(111), at two neighbouring top atoms (Ge–H and Ge–H)", "r²SCAN+rVV10": 1.77, "HSE06-D3(BJ)": 1.82, "rev-vdW-DF2": 1.66, "RPBE": 1.49}], "agreement": {"margin": 0.03, "all methods but RPBE and CCSD(T) on a cluster and ωB97M-V on a cluster": {"on_each_member's_sign": {"agree": 5, "disagree": 0}, "on_each_pair's_order": {"agree": 8, "disagree": 0, "too_close_to_tell": 2}}, "all methods": {"on_each_member's_sign": {"agree": 5, "disagree": 0}, "on_each_pair's_order": {"agree": 8, "disagree": 0, "too_close_to_tell": 2}}, "HSE06-D3(BJ) against r²SCAN+rVV10": {"on_each_member's_sign": {"agree": 5, "disagree": 0}, "on_each_pair's_order": {"agree": 8, "disagree": 0, "too_close_to_tell": 2}, "mean_difference": 0.034, "mean_absolute_difference_as_percent_of_the_mean_size": 2.1, "mean_absolute_difference_in_changes_between_members_as_percent_of_their_mean_size": 23.5}, "rev-vdW-DF2 against r²SCAN+rVV10": {"on_each_member's_sign": {"agree": 5, "disagree": 0}, "on_each_pair's_order": {"agree": 8, "disagree": 0, "too_close_to_tell": 2}, "mean_difference": -0.23, "mean_absolute_difference_as_percent_of_the_mean_size": 13.9, "mean_absolute_difference_in_changes_between_members_as_percent_of_their_mean_size": 114.7}, "RPBE against r²SCAN+rVV10": {"on_each_member's_sign": {"agree": 5, "disagree": 0}, "on_each_pair's_order": {"agree": 8, "disagree": 0, "too_close_to_tell": 2}, "mean_difference": -0.396, "mean_absolute_difference_as_percent_of_the_mean_size": 23.9, "mean_absolute_difference_in_changes_between_members_as_percent_of_their_mean_size": 97.1}, "CCSD(T) on a cluster against r²SCAN+rVV10": {"on_each_member's_sign": {"agree": 2, "disagree": 0}, "on_each_pair's_order": {"agree": 0, "disagree": 0, "too_close_to_tell": 1}, "mean_difference": 0.06, "mean_absolute_difference_as_percent_of_the_mean_size": 3.9, "mean_absolute_difference_in_changes_between_members_as_percent_of_their_mean_size": null}}}]}